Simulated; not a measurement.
{"formula": "Rb4AgNp3O12", "space_group": "Im-3m", "property": "relaxed structure and formation energy", "method": {"name": "r²SCAN", "program": "dft", "known_error": "On compounds of Pa to Cm in our tests, with or without rVV10, it missed over 50 measured formation enthalpies by 0.07 to 0.08 eV per atom and 147 volumes by 2.2% on average."}, "notes": ["A learned potential took the relaxation's first steps, and DFT finished it. No distortion of lower symmetry was looked for, except any that an order of spins or orbitals brings, so the crystal may be unstable against one.", "The values with spin–orbit coupling rest on a further run, with no atom moved and the spins started along c. All the others leave it out. With Pa to Cm we haven't tested the coupling's effect on the formation energy against measurement, and it can differ much between functionals and between programs.", "The hull is built from a list of measured and predicted phases of these elements, in the same method. Most of those were relaxed by a learned potential and then loosely by DFT, which in a few left the potential's cell as it was.", "In our tests the cohesive energies of 22 transition metals missed by 0.4 eV per atom on average, and a compound carries its elements' errors in proportion.", "In our tests the cohesive energies of Th to Cm missed by up to 1 eV per atom.", "A label such as O1 counts that element's sites, in the structure's order.", "The formation energy is relative to bcc Rb, fcc Ag, α-Np and O₂ molecules.", "Our list of phases has no other structure of this formula, so none was compared.", "A partly filled 5f shell has several states in r²SCAN, and a calculation can end in one that is up to 0.1 eV per atom above the lowest, with another gap and another ranking of the magnetic orders.", "The moments on neptunium are the spins alone, without the orbital moment, which opposes the spin and is usually as large or larger. The real moments on neptunium, and their order, may be quite different, or they may vanish.", "Neptunium has no stable isotope, so this crystal is radioactive.", "With spin–orbit coupling a gap in r²SCAN is usually too narrow, so it needn't be nearer the real one than the gap without.", "r²SCAN can choose the wrong magnetic order, or give one to a crystal that really has none."], "caution": "Some of these results are doubtful; see the notes after them.", "structure": {"cell": {"a": 8.665}, "sites": [["Rb", "8c", 0.25, 0.25, 0.25], ["Ag", "2a", 0, 0, 0], ["Np", "6b", 0, 0.5, 0.5], ["O", "12d", 0.25, 0, 0.5], ["O", "12e", 0.2841, 0, 0]], "relaxed_in": "r²SCAN", "before_relaxation": {"source": "a calculated one from the Alexandria database", "space_group": "Im-3m", "cell": {"a": 8.748}, "sites": [["Rb", "8c", 0.25, 0.25, 0.25], ["Ag", "2a", 0, 0, 0], ["Np", "6b", 0, 0.5, 0.5], ["O", "12d", 0.25, 0, 0.5], ["O", "12e", 0.2838, 0, 0]]}}, "values": {"formation_energy_eV_per_atom": -2.548, "energy_above_hull_meV_per_atom": 0, "cohesive_energy_eV_per_atom": 5.2, "band_gap_eV": 0.57, "density_g_per_cm3": 6.91, "volume_Å3_per_atom": 16.26, "magnetic_order": "antiferromagnetic", "kind_of_order_is_decided_in_this_method": true, "net_moment_μB_per_formula_unit": 0.0, "formation_energy_with_spin_orbit_eV_per_atom": -2.585, "band_gap_with_spin_orbit_eV": 0.41, "dimensions_of_bonding": 3, "is_polar": false, "nearest_neighbours_Å": {"Np–O": 1.87, "Ag–O": 2.46, "Rb–O": 3.06}, "neighbours": {"Rb": "12 O (6 at 3.06 and 6 at 3.08 Å) [RbO₁₂ cuboctahedron]", "Ag": "6 O at 2.46 Å [AgO₆ octahedron]", "Np": "6 O (2 at 1.87 and 4 at 2.17 Å, the nearest two 180° apart) [NpO₆ octahedron, uneven bonds]", "O1": "2 Np at 2.17 Å (180° apart) and 4 Rb at 3.06 Å", "O2": "1 Np at 1.87 Å, 1 Ag at 2.46 Å and 4 Rb at 3.08 Å"}, "shortest_distances_of_other_pairs_Å": {"Rb–Ag": 3.75, "Rb–Np": 3.75}, "lowest_mixture_of_other_formulas": [{"formula": "Rb2Np2O7", "space_group": "Imma", "share_of_atoms": 0.55, "formation_energy_eV_per_atom": -2.879, "structure_is_by_analogy": true}, {"formula": "Rb2NpO4", "space_group": "I4/mmm", "share_of_atoms": 0.35, "formation_energy_eV_per_atom": -2.708, "structure_is_from": "the Materials Project"}, {"formula": "AgO", "space_group": "P2_1/c", "share_of_atoms": 0.1, "formation_energy_eV_per_atom": -0.156, "structure_is_from": "the Materials Project"}], "energy_above_that_mixture_meV_per_atom": -1}, "notes_on_the_results": {"notes": ["Through its 6 O, Ag shares corners with 6 Np. Through its 6 O, Np shares corners with 2 Ag and 4 Np (Np–O–Np 180°). That count leaves out Rb.", "The starting structure's symmetry leaves electrons in a partly filled degenerate level, so strains that split it were tried too, and led to this state.", "Spin–orbit coupling, which the search of orders leaves out, splits an f shell's levels by itself, so the real crystal may gain nothing by distorting.", "A distortion to a lower symmetry shifts atoms by up to 0.06 Å, which is averaged out in the structure that is given. Before that averaging, 1/3 of Np has 6 O (2 at 1.87 and 4 at 2.10 Å) and 2/3 has 6 O (2 at 1.87, 2 at 2.16 and 2 at 2.23 Å).", "Whether the band gap is direct is left open, since the calculated cell is nearly 4 copies of a smaller one, whose bands it folds together. r²SCAN puts the filled 5f levels of neptunium too high and the empty ones too low, so the real gap may be much wider than r²SCAN's, as it was by 1.5 to 2 eV in our tests of three dioxides.", "Spin–orbit coupling changes the gap by at most a third, and on average narrows the direct gaps by under a third of the least one, so the bands are taken not to be inverted by it."]}, "run_times": {"relaxation_and_ground_state": ["The learned potential PET-OMat, first guess at the structure, which DFT may not use (20 atoms): 10 s on 4 vCPUs (AMD EPYC).", "r²SCAN single point, 14 runs (20 atoms): from 28 s (5×5×5 k-mesh, light settings) to 3.2 min (4×4×4 k-mesh, spin-polarised, light settings) on 4 vCPUs (Intel Xeon), summing to 22 min.", "r²SCAN single point, 30 runs (spin-polarised): from 16 s (20 atoms, 72 k-points, light settings) to 3.9 min (40 atoms, 36 k-points, light settings) on 16 vCPUs, summing to 33 min.", "r²SCAN relaxation, 3 runs (20 atoms, 5×5×5 k-mesh, spin-polarised): from 70 s (5 steps) to 6.1 min (11 steps) on 16 vCPUs, summing to 10 min.", "r²SCAN single point with band energies, 3 runs (20 atoms, spin-polarised): from 19 s (32 k-points, bands at 11 k-points) to 72 s (108 k-points, bands at 97 k-points) on 16 vCPUs, summing to 2.5 min.", "r²SCAN+SOC single point with band energies, 2 runs (20 atoms, 32 k-points): 3.5 min (bands at 11 k-points) and 10 min (with a search for the band edges over many further k-points) on 16 vCPUs (Intel Xeon).", "Together these used 17 vCPU-hours."]}}